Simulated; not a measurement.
{"series": "A free film of hexagonal (P-3m1) La2O3 with (0001) faces, 6 layers of cations thick, at its crystal's own lattice, bare", "what_changes": "the cell, in which a larger one allows more reconstructions", "about": "These values are gathered from the members' own records, and the series may have further members that aren't given here. A pair of members is compared in the methods that have both. The methods disagree on it if two put it in opposite orders, each by more than any stated margin, and it's otherwise too close to tell if one is within that margin. Signs are counted likewise. A percentage is null where the mean size is within the margin. Agreement between methods doesn't show that they're right.", "quantities": [{"quantity": "the mean surface energy of its two faces, in J/m²", "methods_and_checks": ["Single points, in VASP unless another code is named, on r²SCAN+rVV10 structures that the learned potential PET-MAD searched, at 0 K with static nuclei. One-shot HSE06 is HSE06's energy and levels on r²SCAN+rVV10's orbitals, without self-consistency. r²SCAN+rVV10's bare surface energies, as means over Wulff shapes, against 17 measured on oxides, nearly all by calorimetry on powders: 28% off on average (our mark is 25%), and 7 are too large in size; the changes between them are 79% off (mark 50%), and 37 of 49 go the right way. This missed our marks. The measurements disagree too: monoclinic ZrO2 has 3.45 J/m² by its heat of solution (Radha et al., 2009), and 1.93 by that of adsorbing water (Drazin and Castro, 2015). r²SCAN+rVV10's shifts of the outer atoms, against 18 from diffraction on TiO2, Al2O3, MgO and ZnO: 64% off on average (our mark is 40%), and 12 are too large in size; 16 of 18 have the right sign. This missed our marks. A search with twice the effort, from another seed, found a lower form, by over 0.02 J/m², in 0 of 40 bare films that keep their phase. The largest gain was 0.00 J/m², or 0% of their mean surface energy. The records give the forms so found, but a film with no such start may have missed as much."], "members": [{"member": "1×1", "r²SCAN+rVV10": 0.975, "r²SCAN": 0.792, "PBEsol": 0.792, "LDA": 0.963, "one-shot HSE06": 0.722, "HSE06": 0.725}, {"member": "2×2", "r²SCAN+rVV10": 0.974, "r²SCAN": 0.791, "PBEsol": 0.794, "LDA": 0.966, "one-shot HSE06": 0.723}], "agreement": {"margin": 0.02, "all methods": {"on_each_member's_sign": {"agree": 2, "disagree": 0}, "on_each_pair's_order": {"agree": 0, "disagree": 0, "too_close_to_tell": 1}}, "r²SCAN against r²SCAN+rVV10": {"on_each_member's_sign": {"agree": 2, "disagree": 0}, "on_each_pair's_order": {"agree": 0, "disagree": 0, "too_close_to_tell": 1}, "mean_difference": -0.183, "mean_absolute_difference_as_percent_of_the_mean_size": 18.8, "mean_absolute_difference_in_changes_between_members_as_percent_of_their_mean_size": null}, "PBEsol against r²SCAN+rVV10": {"on_each_member's_sign": {"agree": 2, "disagree": 0}, "on_each_pair's_order": {"agree": 0, "disagree": 0, "too_close_to_tell": 1}, "mean_difference": -0.181, "mean_absolute_difference_as_percent_of_the_mean_size": 18.6, "mean_absolute_difference_in_changes_between_members_as_percent_of_their_mean_size": null}, "LDA against r²SCAN+rVV10": {"on_each_member's_sign": {"agree": 2, "disagree": 0}, "on_each_pair's_order": {"agree": 0, "disagree": 0, "too_close_to_tell": 1}, "mean_difference": -0.01, "mean_absolute_difference_as_percent_of_the_mean_size": 1.0, "mean_absolute_difference_in_changes_between_members_as_percent_of_their_mean_size": null}, "one-shot HSE06 against r²SCAN+rVV10": {"on_each_member's_sign": {"agree": 2, "disagree": 0}, "on_each_pair's_order": {"agree": 0, "disagree": 0, "too_close_to_tell": 1}, "mean_difference": -0.252, "mean_absolute_difference_as_percent_of_the_mean_size": 25.9, "mean_absolute_difference_in_changes_between_members_as_percent_of_their_mean_size": null}}}, {"quantity": "the film's energy over the compound's usual crystal, in meV per cation", "methods_and_checks": ["Single points, in VASP unless another code is named, on r²SCAN+rVV10 structures that the learned potential PET-MAD searched, at 0 K with static nuclei. One-shot HSE06 is HSE06's energy and levels on r²SCAN+rVV10's orbitals, without self-consistency. r²SCAN+rVV10's bare surface energies, as means over Wulff shapes, against 17 measured on oxides, nearly all by calorimetry on powders: 28% off on average (our mark is 25%), and 7 are too large in size; the changes between them are 79% off (mark 50%), and 37 of 49 go the right way. This missed our marks. The measurements disagree too: monoclinic ZrO2 has 3.45 J/m² by its heat of solution (Radha et al., 2009), and 1.93 by that of adsorbing water (Drazin and Castro, 2015). r²SCAN+rVV10's shifts of the outer atoms, against 18 from diffraction on TiO2, Al2O3, MgO and ZnO: 64% off on average (our mark is 40%), and 12 are too large in size; 16 of 18 have the right sign. This missed our marks. A search with twice the effort, from another seed, found a lower form, by over 0.02 J/m², in 0 of 40 bare films that keep their phase. The largest gain was 0.00 J/m², or 0% of their mean surface energy. The records give the forms so found, but a film with no such start may have missed as much."], "members": [{"member": "1×1", "r²SCAN+rVV10": 270.8, "r²SCAN": 220.1, "PBEsol": 220.2, "LDA": 267.5, "one-shot HSE06": 200.7, "HSE06": 201.5}, {"member": "2×2", "r²SCAN+rVV10": 270.8, "r²SCAN": 219.8, "PBEsol": 220.6, "LDA": 268.6, "one-shot HSE06": 200.8}], "agreement": {"margin": 3.0, "all methods": {"on_each_member's_sign": {"agree": 2, "disagree": 0}, "on_each_pair's_order": {"agree": 0, "disagree": 0, "too_close_to_tell": 1}}, "r²SCAN against r²SCAN+rVV10": {"on_each_member's_sign": {"agree": 2, "disagree": 0}, "on_each_pair's_order": {"agree": 0, "disagree": 0, "too_close_to_tell": 1}, "mean_difference": -50.9, "mean_absolute_difference_as_percent_of_the_mean_size": 18.8, "mean_absolute_difference_in_changes_between_members_as_percent_of_their_mean_size": null}, "PBEsol against r²SCAN+rVV10": {"on_each_member's_sign": {"agree": 2, "disagree": 0}, "on_each_pair's_order": {"agree": 0, "disagree": 0, "too_close_to_tell": 1}, "mean_difference": -50.4, "mean_absolute_difference_as_percent_of_the_mean_size": 18.6, "mean_absolute_difference_in_changes_between_members_as_percent_of_their_mean_size": null}, "LDA against r²SCAN+rVV10": {"on_each_member's_sign": {"agree": 2, "disagree": 0}, "on_each_pair's_order": {"agree": 0, "disagree": 0, "too_close_to_tell": 1}, "mean_difference": -2.75, "mean_absolute_difference_as_percent_of_the_mean_size": 1.0, "mean_absolute_difference_in_changes_between_members_as_percent_of_their_mean_size": null}, "one-shot HSE06 against r²SCAN+rVV10": {"on_each_member's_sign": {"agree": 2, "disagree": 0}, "on_each_pair's_order": {"agree": 0, "disagree": 0, "too_close_to_tell": 1}, "mean_difference": -70.1, "mean_absolute_difference_as_percent_of_the_mean_size": 25.9, "mean_absolute_difference_in_changes_between_members_as_percent_of_their_mean_size": null}}}, {"quantity": "the film's gap, in eV", "methods_and_checks": ["Single points, in VASP unless another code is named, on r²SCAN+rVV10 structures that the learned potential PET-MAD searched, at 0 K with static nuclei. One-shot HSE06 is HSE06's energy and levels on r²SCAN+rVV10's orbitals, without self-consistency. The crystals' ionisation energies in HSE06, one-shot or self-consistent, against 9 from photoemission on oxides and GaN: 7% off on average (our mark is 10%), and 3 are too large in size; the changes between them are 71% off (mark 50%), and 24 of 27 go the right way. This missed our marks. A search with twice the effort, from another seed, found a lower form, by over 0.02 J/m², in 0 of 40 bare films that keep their phase. The largest gain was 0.00 J/m², or 0% of their mean surface energy. The records give the forms so found, but a film with no such start may have missed as much. One-shot gaps are wider than self-consistent ones by 10% in TiO2, 32% in CeO2, and within 5% of them in our other compounds that had both."], "members": [{"member": "1×1", "r²SCAN+rVV10": 4.39, "one-shot HSE06": 5.46, "HSE06": 5.32}, {"member": "2×2", "r²SCAN+rVV10": 4.39, "one-shot HSE06": 5.48}], "agreement": {"margin": 0.05, "all methods": {"on_each_member's_sign": {"agree": 2, "disagree": 0}, "on_each_pair's_order": {"agree": 0, "disagree": 0, "too_close_to_tell": 1}}, "one-shot HSE06 against r²SCAN+rVV10": {"on_each_member's_sign": {"agree": 2, "disagree": 0}, "on_each_pair's_order": {"agree": 0, "disagree": 0, "too_close_to_tell": 1}, "mean_difference": 1.08, "mean_absolute_difference_as_percent_of_the_mean_size": 24.6, "mean_absolute_difference_in_changes_between_members_as_percent_of_their_mean_size": null}}}, {"quantity": "the crystal's ionisation energy through the film's faces, as their mean, in eV", "methods_and_checks": ["Single points, in VASP unless another code is named, on r²SCAN+rVV10 structures that the learned potential PET-MAD searched, at 0 K with static nuclei. One-shot HSE06 is HSE06's energy and levels on r²SCAN+rVV10's orbitals, without self-consistency. The crystals' ionisation energies in HSE06, one-shot or self-consistent, against 9 from photoemission on oxides and GaN: 7% off on average (our mark is 10%), and 3 are too large in size; the changes between them are 71% off (mark 50%), and 24 of 27 go the right way. This missed our marks. A search with twice the effort, from another seed, found a lower form, by over 0.02 J/m², in 0 of 40 bare films that keep their phase. The largest gain was 0.00 J/m², or 0% of their mean surface energy. The records give the forms so found, but a film with no such start may have missed as much. One-shot gaps are wider than self-consistent ones by 10% in TiO2, 32% in CeO2, and within 5% of them in our other compounds that had both."], "members": [{"member": "1×1", "r²SCAN+rVV10": 5.66, "one-shot HSE06": 6.39, "HSE06": 6.29}, {"member": "2×2", "r²SCAN+rVV10": 5.68, "one-shot HSE06": 6.39}], "agreement": {"margin": 0.05, "all methods": {"on_each_member's_sign": {"agree": 2, "disagree": 0}, "on_each_pair's_order": {"agree": 0, "disagree": 0, "too_close_to_tell": 1}}, "one-shot HSE06 against r²SCAN+rVV10": {"on_each_member's_sign": {"agree": 2, "disagree": 0}, "on_each_pair's_order": {"agree": 0, "disagree": 0, "too_close_to_tell": 1}, "mean_difference": 0.72, "mean_absolute_difference_as_percent_of_the_mean_size": 12.7, "mean_absolute_difference_in_changes_between_members_as_percent_of_their_mean_size": null}}}, {"quantity": "the mean surface stress, in N/m", "methods_and_checks": ["Single points, in VASP unless another code is named, on r²SCAN+rVV10 structures that the learned potential PET-MAD searched, at 0 K with static nuclei. One-shot HSE06 is HSE06's energy and levels on r²SCAN+rVV10's orbitals, without self-consistency. It hasn't been checked against measurements. A search with twice the effort, from another seed, found a lower form, by over 0.02 J/m², in 0 of 40 bare films that keep their phase. The largest gain was 0.00 J/m², or 0% of their mean surface energy. The records give the forms so found, but a film with no such start may have missed as much."], "members": [{"member": "1×1", "r²SCAN+rVV10": 3.02}, {"member": "2×2", "r²SCAN+rVV10": 3.0}]}]}